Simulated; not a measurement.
{"formula": "Ca4MgSi2N6", "space_group": "Fddd", "property": "electronic permittivity and Born charges", "method": {"name": "HSE06 perturbation theory, with the ions held, on the structure from r²SCAN", "program": "dft", "known_error": "In our tests of HSE06 on 19 crystals without moments, the electronic permittivity was typically 2% from the measured one, and at worst 35% too low."}, "notes": ["Those differ slightly, which adds to the error of any difference between the runs, and can by itself fail a check.", "The indices and the reflectance, at normal incidence, hold well below the gap and above the vibrations, and the polarisability is by Clausius and Mossotti's relation. A single permittivity is a mean over directions, and the single index and the reflectance follow from the mean electronic permittivity. The principal indices are listed lowest first, and the birefringence is their spread.", "Tensors have x along a and y in the plane of a and b, and a Born tensor is that of the atom at its site's listed position, with a row for each direction of the field. An element's sites are numbered in the structure's order.", "The structure's stability wasn't tested in HSE06.", "The remaining notes are on the crystal's structure and ground state.", "The gap in r²SCAN is typically 20 to 30% too narrow, by our tests."], "caution": "Some of these results are doubtful; see the notes after them.", "values": {"electronic_permittivity": 4.45, "refractive_index": 2.11, "principal_refractive_indices": [2.094, 2.114, 2.118], "birefringence": 0.024, "reflectance_below_the_gap": 0.127, "electronic_polarisability_Å3_per_formula_unit": 22.4, "electronic_permittivity_tensor": [[4.49, 0, 0], [0, 4.39, 0], [0, 0, 4.47]], "born_charges_e": [{"site": "Ca1", "mean": 2.41, "tensor": [[2.36, 0.19, 0], [0.26, 2.45, 0], [0, 0, 2.41]]}, {"site": "Ca2", "mean": 2.37, "tensor": [[2.12, 0.17, 0], [0.24, 2.52, 0], [0, 0, 2.47]]}, {"site": "Mg", "mean": 1.84, "tensor": [[2.4, 0, 0], [0, 1.43, 0], [0, 0, 1.69]]}, {"site": "Si", "mean": 2.46, "tensor": [[3.19, 0, 0], [0, 1.72, 0.14], [0, 0.03, 2.48]]}, {"site": "N1", "mean": -2.73, "tensor": [[-3.1, 0, 0.01], [0, -2.92, 0], [0.01, 0, -2.17]]}, {"site": "N2", "mean": -2.72, "tensor": [[-2.88, 0.01, 0.56], [-0.01, -2.24, 0.1], [0.57, 0.05, -3.02]]}]}, "structure": {"origin_choice": 2, "cell": {"a": 7.559, "b": 9.624, "c": 19.273}, "sites": [["Ca", "16g", 0.125, 0.125, 0.2876], ["Ca", "16g", 0.125, 0.125, 0.4729], ["Mg", "8a", 0.125, 0.125, 0.125], ["Si", "16e", 0.4682, 0.125, 0.125], ["N", "16f", 0.125, 0.4852, 0.125], ["N", "32h", 0.0884, 0.371, 0.4481]], "relaxed_in": "r²SCAN", "starting_structure": "a guess, made by putting other elements into another crystal's structure, and relaxing or resizing it with learned potentials"}, "ground_state": {"method": "r²SCAN", "program": "dft", "energy_above_hull_meV_per_atom": 0, "magnetic_order": "none"}, "notes_on_the_results": {"notes": ["The field's k-mesh was a little too coarse. So HSE06's response is corrected by two thirds of the change that r²SCAN shows from that mesh to a converged one, since HSE06's electronic permittivity changed by about that share in our tests. Uncorrected, the mean electronic permittivity is 4.38."]}, "run_times": {"this_property": ["HSE06 single point (26 atoms, 9 k-points): 14 s on 16 vCPUs (AMD EPYC).", "HSE06 DFPT permittivity and Born charges with their ground state (26 atoms, 9 k-points): 11 min on 16 vCPUs (AMD EPYC).", "r²SCAN DFPT permittivity and Born charges with their ground state (26 atoms, 9 k-points): 60 s on 16 vCPUs (AMD EPYC).", "r²SCAN DFPT permittivity and Born charges with their ground state (26 atoms, 32 k-points, further k-points of its own for the field's response): 17 s on 16 vCPUs (AMD EPYC).", "Together these used 3.2 vCPU-hours."]}}